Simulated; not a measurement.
{"formula": "(C4H8O2S2)(C4H6O4)", "space_group": "P-1", "property": "spin–orbit splittings at the band edges", "method": {"name": "r²SCAN with spin–orbit coupling", "program": "dft", "known_error": "In our tests on 11 semiconductors with no atom heavier than tellurium, r²SCAN's split-off energies were typically 5% under the measured ones (in Carrier and Wei, arXiv:cond-mat/0403409), while its gaps are usually too narrow, and its spin splittings have had only one test against measurement (Sakano et al., arXiv:1205.3005)."}, "notes": ["The bands, and so the gap, were made self-consistent with spin–orbit coupling, with no atom moved.", "The crystal has an inversion, which with time reversal keeps every level twofold, so no band's spins are split.", "Coordinates of k are in the reciprocal axes of the conventional cell.", "The remaining notes are on the crystal's structure and ground state.", "In a crystal of molecules, the gap in r²SCAN+rVV10 was typically 35 to 45% narrower than by G₀W₀ in our tests."], "values": {"r²SCAN_gap_without_the_coupling_eV": 4.89, "r²SCAN_gap_with_the_coupling_eV": 4.89, "valence_top_at": "near k = (0.17, 0, −0.17)", "conduction_bottom_at": "near k = (0.38, 0.38, 0.42)", "valence_spin_splitting_meV": 0, "valence_spin_splitting_coefficient_α_eV_Å": 0, "conduction_spin_splitting_meV": 0, "conduction_spin_splitting_coefficient_α_eV_Å": 0}, "structure": {"cell": {"a": 6.04, "b": 6.573, "c": 7.646, "alpha": 91.06, "beta": 80.07, "gamma": 62.57}, "sites": [["C", "2i", 0.0346, 0.0866, 0.4554], ["C", "2i", 0.1518, 0.1837, 0.5683], ["C", "2i", 0.3428, 0.7523, 0.9585], ["C", "2i", 0.3782, 0.3379, 0.0385], ["H", "2i", 0.1374, 0.7654, 0.569], ["H", "2i", 0.1654, 1.0109, 0.3271], ["H", "2i", 0.2185, 0.8188, 0.0905], ["H", "2i", 0.2552, 0.4283, 0.167], ["H", "2i", 0.2826, 0.8868, 0.8689], ["H", "2i", 0.3387, 0.1984, 0.0018], ["H", "2i", 0.3572, 0.3346, 0.5594], ["O", "2i", 0.1218, 0.1872, 0.731], ["O", "2i", 0.2869, 0.2705, 0.4745], ["O", "2i", 0.4672, 0.4227, 0.7007], ["S", "2i", 0.2715, 0.5359, 0.8736]], "relaxed_in": "r²SCAN+rVV10", "starting_structure": "a measured one from the Crystallography Open Database"}, "ground_state": {"method": "r²SCAN+rVV10", "program": "dft", "energy_above_hull_meV_per_atom": 170, "magnetic_order": "none"}, "notes_on_the_results": {"notes": ["Without the coupling, neither edge is a threefold level that lies clear of the other bands, so no split-off energy is given."]}, "run_times": {"this_property": ["r²SCAN single point, 2 runs (30 atoms): 3 s (48 k-points) and 6 s (144 k-points) on 16 vCPUs (AMD EPYC).", "r²SCAN single point with band energies, 3 runs (30 atoms, 48 k-points): from 4 s (bands at 30 k-points) to 8 s (bands at 45 k-points) on 16 vCPUs, summing to 20 s.", "r²SCAN+SOC single point with band energies (30 atoms, 48 k-points, with a search for the band edges over many further k-points): 14 s on 16 vCPUs (Intel Xeon).", "Together these used 11 vCPU-minutes."]}}